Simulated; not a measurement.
{"formula": "ScTaNb4", "space_group": "P-1", "property": "plasma frequency and Fermi velocity", "method": {"name": "r²SCAN", "program": "The DFT code and BoltzTraP2 26.3.1", "known_error": "In our tests on 28 metals, its plasma frequencies missed the measured ones by 13% in the median and were mostly too high, most of all in the magnets Fe and FeSn, at 1.7 and 2.6 times the measured."}, "notes": ["BoltzTraP2 interpolated the bands from 2578 irreducible k-points. The sums over the Fermi surface are at 300 K, without spin–orbit coupling. The plasma frequency is Drude's, unscreened. All electrons are taken to have one mean free path λ, which isn't calculated. Correlations that make electrons heavier are left out."], "structure": {"cell": {"a": 3.32, "b": 5.569, "c": 6.823, "alpha": 111.61, "beta": 88.81, "gamma": 105.11}, "sites": [["Sc", "1a", 0, 0, 0], ["Ta", "1b", 0, 0, 0.5], ["Nb", "2i", 0.3343, 0.6488, 0.17], ["Nb", "2i", 0.3332, 0.6527, 0.6456]], "relaxed_in": "r²SCAN", "starting_structure": "a calculated one from the Alexandria database"}, "values": {"plasma_frequency_eV": 4.79, "rms_fermi_velocity_1e5_m_per_s": 3.77, "resistivity_times_mean_free_path_1e-16_ohm_m2": 8.6, "lowest_plasma_frequency_eV": 3.8, "highest_plasma_frequency_eV": 5.79, "resistivity_times_mean_free_path_along_best_axis_1e-16_ohm_m2": 6.2, "resistivity_times_mean_free_path_along_worst_axis_1e-16_ohm_m2": 12.8}, "ground_state": {"method": "r²SCAN", "program": "dft", "energy_above_hull_meV_per_atom": 102, "magnetic_order": "none"}, "notes_on_the_results": {"notes": ["The plasma frequency is 5.79 eV at 10° from a, 4.59 at 11° from c and 3.80 at 7° from the normal to the ac plane, with a root mean square of 4.79. On their own k-mesh, these sums have 1.16 states per eV and atom at the Fermi level.", "The resistivity times λ is 6.20 × 10⁻¹⁶ Ω m² at 7° from a, 9.12 at 11° from c and 12.8 at 9° from the normal to the ac plane, with a harmonic mean of 8.60."]}, "run_times": {"this_property": ["r²SCAN single point with band energies, 6 runs (6 atoms, 420 k-points): from 10 s (bands at 320 k-points) to 17 s (bands at 1,289 k-points) on 16 vCPUs, summing to 81 s.", "BoltzTraP2, band interpolation and Boltzmann transport, 3 runs (6 atoms, 8 bands): from 5 s (338 irreducible k-points) to 32 s (2,578 irreducible k-points) on 4 vCPUs (Intel Xeon), summing to 44 s.", "Together these used 25 vCPU-minutes."]}}